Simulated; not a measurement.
{"formula": "Ti4GeC3", "space_group": "P6_3/mmc", "property": "electron–phonon coupling and superconductivity", "method": {"name": "Harmonic phonons and their coupling to the electrons by linear response in r²SCAN, without spin–orbit coupling, and then the isotropic Eliashberg equations, with an assumed μ* of 0.13, the conventional value (arXiv:cond-mat/9604124), which we take at the phonons' root mean square energy", "program": "dft", "known_error": "In our tests on 39 superconductors it gave 0.3 to 5.5 times the measured transition temperature, and typically 1.3 times, on 20 its λ was typically 1.5 times the value inferred from experiment, and a few metals that hardly superconduct, or don't, got transitions of up to 12 K."}, "notes": ["The mesh of phonons stands for a supercell 12 Å wide. The electrons' smearing of 0.4 eV, with which the phonons were calculated, can hide a weak charge-density wave. For the sums over the Fermi surface, the phonons and their coupling were interpolated onto a much denser mesh.", "With an eighth of the points on the mesh for the Fermi surface, λ comes out within 1%. The full mesh's density of states is within 3% of the converged one. The phonons' own mesh wasn't refined. At q = (0, 0, 0.5) and q = (0.5, 0, 0.5) in the reciprocal axes of the cell that is given, where a distortion would double the primitive cell, the phonons are merely interpolated, so an instability there could be missed.", "A transition temperature of zero means that none was found down to 0.1 K."], "values": {"electron_phonon_coupling_lambda": 0.3, "lambda_by_the_element_that_moves": {"Ti": 0.15, "Ge": 0.07, "C": 0.07}, "three_lowest_branches_share_of_lambda_percent": 14, "most_strongly_coupled_share_of_the_zone_that_gives_half_of_lambda_percent": 42, "superconducting_temperature_K": 0.0, "superconducting_temperature_at_other_mu_star_K": {"0.10": 0.14, "0.16": 0}, "superconducting_temperature_anisotropic_K": 0.0, "sommerfeld_coefficient_with_phonon_enhancement_mJ_per_K2_per_mol_of_formula_units": 7.7, "states_of_both_spins_at_fermi_level_per_eV_per_atom": 0.32, "plasma_energy_eV": 3.8, "root_mean_square_fermi_speed_1e6_m_per_s": 0.46, "coupling_weighted_logarithmic_mean_phonon_energy_meV": 34, "coupling_weighted_root_mean_square_phonon_energy_meV": 46, "lambda_times_mean_square_phonon_energy_meV2": 610, "phonon_energy_below_which_half_of_lambda_lies_meV": 35, "highest_phonon_energy_meV": 88}, "structure": {"cell": {"a": 3.088, "c": 22.748}, "sites": [["Ti", "4e", 0, 0, 0.1583], ["Ti", "4f", "1/3", "2/3", 0.0527], ["Ge", "2c", "1/3", "2/3", 0.25], ["C", "2a", 0, 0, 0], ["C", "4f", "1/3", "2/3", 0.6114]], "relaxed_in": "r²SCAN", "starting_structure": "a calculated one from the Materials Cloud three-dimensional crystals database, as copied in the data set Massive Atomic Diversity"}, "ground_state": {"method": "r²SCAN", "program": "dft", "energy_above_hull_meV_per_atom": 0, "magnetic_order": "none"}, "run_times": {"this_property": ["r²SCAN single point, 2 runs (16 atoms): 8 s (64 k-points) and 23 s (768 k-points) on 4 vCPUs (AMD EPYC).", "r²SCAN relaxation (16 atoms, 288 k-points, 3 steps): 10 s on 16 vCPUs (AMD EPYC).", "r²SCAN DFPT electron–phonon coupling with its ground state, Boltzmann resistivity and Eliashberg equations (16 atoms, 432 k-points, 16-point q-mesh, 8,192-point fine k- and q-mesh): 49 min on 60 vCPUs (Intel Xeon).", "Together these used 49 vCPU-hours."]}}